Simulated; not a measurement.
{"formula": "Zn4BeS5", "space_group": "I-4m2", "property": "Bader charges", "method": {"name": "r²SCAN, with Bader's analysis of the density", "program": "our DFT code", "known_error": "In our tests on over 100 crystals, our DFT code's and VASP's mean charges of an element differed by 0.01 e in the median, and by about 0.3 e at most, in perchlorates, where our DFT code's match a calculation with all the electrons."}, "notes": ["Sites are numbered by element in the order of the structure's list, and are given only where an element's atoms differ by 0.05 e or more.", "A Bader charge is not an oxidation state: in a salt it's usually smaller, and in an alloy it also counts how the atoms share the space.", "Our own script averages the atoms' charges, and gives any maximum of the density on a bond between two like atoms of a non-metal or metalloid to those atoms.", "The remaining notes are on the crystal's structure and ground state.", "The gap in r²SCAN is typically 20 to 30% too narrow, by our tests."], "structure": {"cell": {"a": 3.726, "c": 26.625}, "sites": [["Zn", "4e", 0, 0, 0.1981], ["Zn", "4e", 0, 0, 0.4057], ["Be", "2a", 0, 0, 0], ["S", "2c", 0, 0.5, 0.25], ["S", "4f", 0, 0.5, 0.042], ["S", "4f", 0, 0.5, 0.6462]], "relaxed_in": "r²SCAN", "starting_structure": "a calculated one, made by putting other elements into a structure from the Materials Project or the Crystallography Open Database and relaxing it with the learned potential PET-OMat"}, "values": {"mean_charges_e": {"Zn": 0.96, "Be": 1.68, "S": -1.1}, "charges_of_unlike_sites_e": {"S1": -0.96, "S2": -1.31, "S3": -0.97}, "mean_basin_volumes_Å3": {"Zn": 12.9, "Be": 2.2, "S": 26.2}}, "ground_state": {"method": "r²SCAN", "program": "our DFT code", "energy_above_hull_meV_per_atom": 22, "magnetic_order": "none"}, "run_times": {"this_property": ["Our DFT code, r²SCAN single point with Bader charges (10 atoms, 200 k-points): 13 s on 4 vCPUs (AMD EPYC)."]}}